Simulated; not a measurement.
{"formula": "Ca3AlAs3", "space_group": "Pnma", "property": "dielectric response", "method": {"name": "r²SCAN perturbation theory, at 0 K", "program": "dft", "known_error": "In our tests against measurements, in r²SCAN, electronic permittivities of main-group and closed-shell compounds were typically 4% too high (65 crystals), and static ones under 20 were 4% off (85, mostly measured at room temperature)."}, "notes": ["In our tests on crystals that have gaps under 1.5 eV and no Pb or Bi, the electronic permittivity was up to 40% off.", "The indices and the reflectance, at normal incidence, hold well below the gap and above the vibrations, and the polarisability is by Clausius and Mossotti's relation. A single permittivity is a mean over directions, and the single index and the reflectance follow from the mean electronic permittivity. The principal indices are listed lowest first, and the birefringence is their spread.", "Tensors have x along a and y in the plane of a and b, and a Born tensor is that of the atom at its site's listed position, with a row for each direction of the field. An element's sites are numbered in the structure's order.", "The listed frequencies are harmonic, at Γ and transverse, with each degenerate set given once. Stability away from Γ wasn't calculated."], "caution": "Some of these results are doubtful; see the notes after them.", "structure": {"cell": {"a": 12.234, "b": 4.194, "c": 13.418}, "sites": [["Ca", "4c", 0.0678, 0.25, 0.1061], ["Ca", "4c", 0.2725, 0.25, 0.2876], ["Ca", "4c", 0.3526, 0.25, 1.0001], ["Al", "4c", 0.0597, 0.25, 0.7026], ["As", "4c", 0.0416, 0.25, 0.351], ["As", "4c", 0.1022, 0.25, 0.8847], ["As", "4c", 0.2452, 0.25, 0.6251]], "relaxed_in": "r²SCAN", "starting_structure": "a calculated one from the Materials Project"}, "values": {"static_permittivity": 16.5, "electronic_permittivity": 8.44, "ionic_permittivity": 8.04, "refractive_index": 2.91, "principal_refractive_indices": [2.859, 2.909, 2.949], "birefringence": 0.09, "reflectance_below_the_gap": 0.238, "electronic_polarisability_Å3_per_formula_unit": 29.3, "static_permittivity_tensor": [[16.0, 0, 0], [0, 15.8, 0], [0, 0, 17.7]], "electronic_permittivity_tensor": [[8.17, 0, 0], [0, 8.69, 0], [0, 0, 8.46]], "born_charges_e": [{"site": "Ca1", "mean": 2.47, "tensor": [[2.73, 0, -0.23], [0, 2.22, 0], [-0.49, 0, 2.45]]}, {"site": "Ca2", "mean": 2.06, "tensor": [[2.11, 0, -0.28], [0, 2.32, 0], [-0.08, 0, 1.75]]}, {"site": "Ca3", "mean": 2.34, "tensor": [[2.0, 0, -0.25], [0, 2.32, 0], [0.06, 0, 2.7]]}, {"site": "Al", "mean": 2.1, "tensor": [[1.81, 0, 0.02], [0, 2.59, 0], [-0.24, 0, 1.91]]}, {"site": "As1", "mean": -3.02, "tensor": [[-2.77, 0, -0.21], [0, -3.73, 0], [-0.17, 0, -2.56]]}, {"site": "As2", "mean": -2.97, "tensor": [[-2.78, 0, -0.13], [0, -2.47, 0], [0.18, 0, -3.65]]}, {"site": "As3", "mean": -2.98, "tensor": [[-3.11, 0, 0.13], [0, -3.24, 0], [0.32, 0, -2.6]]}], "infrared_active_frequencies_cm-1": [63, 74, 74, 96, 104, 106, 118, 126, 135, 142, 145, 147, 153, 158, 160, 173, 173, 178, 188, 190, 192, 204, 208, 221, 224, 226, 251, 284, 298, 311, 340, 347], "permittivity_that_each_adds": [0.41, 0.13, 0.0, 0.57, 0.11, 0.1, 0.0, 0.22, 0.03, 0.21, 0.68, 0.37, 0.03, 0.09, 0.56, 0.42, 0.11, 0.11, 0.18, 0.4, 0.64, 0.61, 1.25, 0.0, 0.11, 0.0, 0.0, 0.34, 0.17, 0.07, 0.08, 0.02], "other_optical_frequencies_cm-1": [53, 60, 64, 67, 77, 82, 86, 92, 94, 100, 110, 112, 117, 117, 126, 126, 126, 134, 142, 143, 148, 149, 153, 153, 160, 161, 174, 179, 179, 182, 183, 183, 191, 194, 195, 204, 206, 210, 211, 224, 233, 236, 286, 286, 286, 292, 320, 349, 352], "highest_polar_longitudinal_frequency_cm-1": 349}, "ground_state": {"method": "r²SCAN", "program": "dft", "energy_above_hull_meV_per_atom": 0, "magnetic_order": "none"}, "notes_on_the_results": {"notes": ["The k-mesh may be coarse for the vibrations. It wasn't refined further, since a small error in their forces would change the static permittivity by under 4%.", "The least direct gap is only 1.08 eV in r²SCAN, whose gaps are usually too narrow, so the electronic permittivity and the figures that grow with it may be too large. In our tests r²SCAN's ε∞ was 7% above measurement in GaAs, but 29% in Cu₂O, whose band edge has d states.", "Of the 8.04 that the ions add to the mean permittivity, 1.25 comes from the vibration at 208 cm⁻¹ (kinetic energy 65% Ca and 33% As), 0.68 from that at 145 cm⁻¹ (53% Ca and 39% As) and 0.64 from that at 192 cm⁻¹ (61% Ca and 34% As). The lowest vibration that adds 0.1 or more is at 63 cm⁻¹ (56% As and 43% Ca), and adds 0.41. The polar vibrations' mean frequency, weighted by what each adds and taken over inverse squares, is 139 cm⁻¹.", "The lowest optical vibration's kinetic energy is 64% As and 29% Ca, and the highest one's 80% Al and 11% As.", "The structure's symmetry forbids piezoelectricity.", "The remaining notes are on the crystal's structure and ground state.", "Learned potentials relaxed some other structures of this formula and put them higher, and DFT didn't calculate them, so one may still be lower.", "At its size, the gap in r²SCAN is typically 20 to 40% too narrow, by our tests, and can be under half the real one."]}, "run_times": {"this_property": ["r²SCAN DFPT Γ-point phonons, permittivity and Born charges with their ground state (28 atoms, 40 k-points, 176-point k-mesh for the density and further k-points of its own for the field's response): 11 min on 16 vCPUs (AMD EPYC)."]}}